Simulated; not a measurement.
{"formula": "RuAs3", "space_group": "P-1", "property": "band gap", "method": {"name": "HSE06, without phonons or spin–orbit coupling, but for the values that name the coupling", "program": "dft"}, "notes": ["HSE06's band edges were sought on its k-mesh, at points where the ground state's bands lie at or near their edges, and where its own levels pointed to a narrower gap. So a place that symmetry doesn't fix is usually taken from those bands, and is only rough.", "Coordinates of k are in the reciprocal axes of the conventional cell."], "values": {"band_gap_eV": 1.44, "gap_type": "indirect", "valence_top_at": "Γ", "conduction_bottom_at": "near k = (0.33, −0.55, 0.35)", "least_direct_gap_eV": 1.56, "least_direct_gap_at": "near k = (0.3, −0.52, 0.29)", "band_gap_with_spin_orbit_eV": 1.43}, "structure": {"cell": {"a": 6.222, "b": 6.33, "c": 8.641, "alpha": 111.36, "beta": 97.19, "gamma": 106.86}, "sites": [["Ru", "2i", 0.2214, 0.088, 0.4585], ["Ru", "2i", 0.2784, 0.8077, 0.8712], ["As", "2i", 0.1463, 0.3673, 0.154], ["As", "2i", 0.175, 0.0609, 0.7266], ["As", "2i", 0.1888, 0.5029, 0.5658], ["As", "2i", 0.3029, 0.4811, 0.9427], ["As", "2i", 0.3312, 0.0847, 0.1795], ["As", "2i", 0.3526, 0.739, 0.4153]], "relaxed_in": "r²SCAN", "starting_structure": "a guess, made by putting other elements into another crystal's structure, and relaxing or resizing it with learned potentials"}, "ground_state": {"method": "r²SCAN", "program": "dft", "energy_above_hull_meV_per_atom": 27, "band_gap_eV": 0.73, "magnetic_order": "none"}, "notes_on_the_results": {"notes": ["The gap with spin–orbit coupling is HSE06's, less the 0.01 eV that the coupling takes from the gap in r²SCAN on this structure."], "on_the_method": {"known_error": "In our tests on 13 compounds of Ru, Rh or Os without moments, to which it gave under 2.3 eV, HSE06's gap was always wider than the measured one, by 0.35 eV on average."}}, "run_times": {"this_property": ["HSE06 single point with band energies (16 atoms, 60 k-points, bands at 11 k-points): 54 s on 32 vCPUs (AMD EPYC).", "r²SCAN+SOC single point with band energies (16 atoms, 60 k-points, with a search for the band edges over many further k-points): 52 s on 16 vCPUs (AMD EPYC).", "Together these used 43 vCPU-minutes.", "Of these, the runs added for a study of the band edges with spin–orbit coupling (methods run: r²SCAN+SOC) used 14 vCPU-minutes.", "A calculation may also rest on runs that weren't added for it."]}}